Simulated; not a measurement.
{"subject": "A step of wet etching: the Si–O bond of Si(OSiH₃)₃–OH, attacked in water by HF with H₃PO₄, with 3 further water molecules", "context": "The cluster is a free molecule that stands for one site of SiO₂, with no lattice to hold it. The etchant is met in hot phosphoric acid with a fluoride. Clusters and etchants are crossed systematically, so this needn't be a workable etch, and one step's rate isn't a film's etch rate.", "cluster_smiles": "[SiH3]O[Si:1](O[SiH3])(O[SiH3])[OH:2]", "etchant_smiles": "[FH:3].OP(O)(O)=O", "numbered_atoms": "1 is the centre, 2 leaves it, and 3 or an atom like it attacks. Protons on N, O, S and halogens are free to move, so the names are of the starting forms.", "total_charge": 0, "method": {"search": "A learned potential (OrbMol-v2), with a correction for the solvent that we fitted to DFT, searched at random for the complexes, intermediates and saddles, with protons passing directly or by way of the other molecules. It kept only paths on which the named etchant breaks the named bond, though a water may bind the centre too, and which leave the cluster's other bonds whole. So an attack by another of the molecules, on another bond or on a capping group may be faster. Most of that search ran on a quicker network that we taught to copy the potential, which then refined the lowest. All structures are closed shells, so no path by way of radicals, or of the solid's own electrons and holes, was searched.", "structures_and_vibrations": "B3LYP-D4 in PySCF, in a C-PCM continuum of water with SMD's radii (but at least 2 Å for metals), then converged the lowest candidates, followed each saddle downhill to both its ends by relaxations in short steps, and gave the vibrations, by differences of its forces. Its basis is def2-SVP on H to F, and def2-TZVP on heavier atoms without the main groups' f functions, with diffuse functions on N, chalcogens and halogens. Every structure, vibration and energy here is from DFT or beyond. ", "energies": "Final energies are single points by PySCF, in the def2-TZVPD basis with density fitting, in SMD's continuum of water at 25 °C, with SMD18's radii for Br and I and at least 2 Å for each metal. Elements past Kr have def2's scalar-relativistic core potentials, and there is no other relativity, no spin–orbit coupling and no counterpoise correction. The second continuum is C-PCM, with 1.2 times the van der Waals radii (1.32 Å for H, and at least 2.4 Å for metals) and no surface tensions. The values in a vacuum are on the same structures. There most ions with two or more negative charges don't bind their last electrons, which only the basis holds in. CCSD(T) is a composite estimate of its basis limit in a vacuum, with ωB97M-V's solvation energy added: Hartree–Fock in quadruple zeta, MP2's correlation extrapolated from triple and quadruple zeta (both by PySCF), and Psi4's DLPNO-CCSD(T) less its local MP2 in triple zeta, with its normal cut-offs, but for a tight one on pairs and looser ones on triples. The bases are jun-cc-pV(n+d)Z for H, B to F and Al to Cl, cc-pwCVnZ for the d block, and aug-cc-pwCVnZ less its highest diffuse shell for the heavier p block, with core potentials from Cu on. The d block's outer cores and the heavier p block's d shells are correlated, and other cores are frozen. On 14 small reactions of ours, the local approximation was 0.014 eV (0.6% of their mean size) from canonical CCSD(T) on average, and at most 0.04 eV (3%), and bound every complex a little too weakly.", "charges_and_bond_orders": "Charges, Wiberg's bond orders (both in intrinsic atomic orbitals) and frontier levels are ωB97M-V's in SMD. Atoms are numbered by their lines in that point's own structure, and angles are in degrees.", "free_energies": "A free energy adds to each method's energy the zero-point and thermal terms of a rigid rotor and harmonic oscillator, with Grimme's free-rotor entropy for soft modes, at 1 mol/L. Each state is the lowest arrangement that was found for it, with no symmetry number or entropy of conformers, so values are for one bond. Changes of conformer and of hydrogen bonds, the moves of protons away from an intermediate's centre or within the reactants' and products' complexes, and a metal's uptake of water are all taken to be fast.", "barriers_and_rates": "The barrier is the largest rise in free energy along the path, from the separate reactants, their complex, or any intermediate that is reached before that rise's top. B3LYP-D4, with estimated thermal terms, judges which minima off the path are so reached. But where such a minimum seemed deep enough to raise the barrier, and its way in lay within about 30 kJ/mol of that top, ωB97M-V at 25 °C settles it for all methods. Every method's barrier is along the path that is lowest by ωB97M-V, which needn't be its own lowest. Rates are Eyring's, with no tunnelling or recrossing. The continuum is that of pure water at 25 °C at every temperature, which is a rough stand-in for a hot or concentrated bath, and its own entropy is counted in the energy. Bringing molecules together costs a gas's entropy here, so a barrier from the separate reactants probably grows too fast with temperature, by roughly 15 kJ/mol in 100 K, and these rates give no reliable activation energy."}, "known_errors": "These calculations missed their check against measurements, in every method. On 31 measured rates of molecules in water, ωB97M-V's barriers are 13 kJ/mol (17%) off on average, which is over a hundredfold in rate. It orders 49 of 53 clearly different pairs of molecules' rates rightly, but its differences are about as far off as the measured ones are large. Against 19 etch rates of Si, Ge and their compounds, each taken as one site's barrier, it's 27 kJ/mol (30%) off, and orders only 16 of 21 clear pairs rightly, so it doesn't predict selectivities. Its 22 activation energies are 30 kJ/mol (51%) too low on average. No molecule tested an oxidation, fluoride's attack on Si, or any bond of Si or Ge but Si–O, and nothing tested HfO₂, ZrO₂, a low-k film or any III–V compound but AlN. For Si–O bonds, ωB97M-V's barriers are 13 kJ/mol (19%) too high on average for four methylsiloxanes with H₃O⁺ and OH⁻, but 30 (30%) too low against six etch rates of silica. In our own tests, three new searches in place of the one, with an earlier and less thorough way of following them up, moved 102 barriers by 4 kJ/mol (6%) on average, 13 of them by over 10, and by at most 26. Converging and vibrating the structures again in a triple-zeta basis on every atom moved 21 smaller cases' barriers by 1.2 kJ/mol (1.4%) on average, and by at most 4. The forces leave out the grid's response. Adding it, on a finer grid, moved 34 structures' free energies by 0.3 kJ/mol on average (0.4% of a typical barrier), and by at most 3.", "separate_reactants": {"about": "The zero of every level is the cluster alone at 1 mol/L, and the etchant together with its waters at 1 mol/L, each in the continuum. That leaves out the coming together of HF and H₃PO₄ from a dilute bath, whose free energy is +3 kJ/mol by ωB97M-V at 1 mol/L, from three waters round each.", "cluster": {"centre": "Si2", "centre's_charge": 1.96, "centre's_neighbours": [{"atoms": "Si2–O1", "group": "OH, which leaves", "length_ang": 1.63, "bond_order": 0.76, "charge": -0.91, "hydrogen_bonds_accepted": 0}, {"atoms": "Si2–O3", "group": "O(Si)", "length_ang": 1.622, "bond_order": 0.72, "charge": -1.02, "hydrogen_bonds_accepted": 0, "angle_from_the_leaving_atom": 111}, {"atoms": "Si2–O5", "group": "O(Si)", "length_ang": 1.616, "bond_order": 0.73, "charge": -1.02, "hydrogen_bonds_accepted": 0, "angle_from_the_leaving_atom": 106}, {"atoms": "Si2–O7", "group": "O(Si)", "length_ang": 1.622, "bond_order": 0.72, "charge": -1.02, "hydrogen_bonds_accepted": 0, "angle_from_the_leaving_atom": 111}], "highest_filled_eV": -11.045, "lowest_empty_eV": 0.694}, "etchant_with_its_waters": {"molecules": "H₃PO₄ + HF + 3 H₂O", "highest_filled_eV": -11.449}}, "mechanism": "associative: the centre takes a new group, and the bond breaks afterwards", "lowest_path_found": [{"point": "the reactants' complex", "molecules": "Si₄H₁₀O₄ + H₃PO₄ + HF + 3 H₂O", "free_energy_at_25_C_kJ_per_mol": {"ωB97M-V": 19.8, "PBE0-D3(BJ)": 12.9, "r²SCAN-D4": 12.4, "LC-ωPBE-D3(BJ)": 16.4, "ωB97M-V in C-PCM": 24.4}, "energy_without_thermal_terms_by_ωB97M-V_kJ_per_mol": -44.5, "centre": "Si3", "centre's_charge": 1.95, "centre's_neighbours": [{"atoms": "Si3–O8", "group": "OH, which leaves", "length_ang": 1.634, "bond_order": 0.73, "charge": -0.88, "hydrogen_bonds_accepted": 1}, {"atoms": "Si3–O2", "group": "O(Si)", "length_ang": 1.634, "bond_order": 0.7, "charge": -1.01, "hydrogen_bonds_accepted": 1, "angle_from_the_leaving_atom": 105}, {"atoms": "Si3–O4", "group": "O(Si)", "length_ang": 1.614, "bond_order": 0.75, "charge": -1.01, "hydrogen_bonds_accepted": 0, "angle_from_the_leaving_atom": 110}, {"atoms": "Si3–O6", "group": "O(Si)", "length_ang": 1.608, "bond_order": 0.75, "charge": -1.01, "hydrogen_bonds_accepted": 0, "angle_from_the_leaving_atom": 112}]}, {"point": "saddle 1", "what": "Between the two ends of its descents, Si3–F9 forms and H28 moves from F9 to O15.", "unstable_mode_per_cm": "156i", "that_mode_mostly_changes": ["Si3–F9", "F9–H28"], "free_energy_at_25_C_kJ_per_mol": {"ωB97M-V": 54.5, "PBE0-D3(BJ)": 58.7, "r²SCAN-D4": 47.3, "LC-ωPBE-D3(BJ)": 55.6, "ωB97M-V in C-PCM": 64.4}, "energy_without_thermal_terms_by_ωB97M-V_kJ_per_mol": -16.8, "centre": "Si3", "centre's_charge": 1.9, "centre's_neighbours": [{"atoms": "Si3–O8", "group": "OH, which leaves", "length_ang": 1.67, "bond_order": 0.69, "charge": -0.85, "hydrogen_bonds_accepted": 1}, {"atoms": "Si3–O2", "group": "O(Si)", "length_ang": 1.688, "bond_order": 0.61, "charge": -1.01, "hydrogen_bonds_accepted": 1, "angle_from_the_leaving_atom": 95}, {"atoms": "Si3–O4", "group": "O(Si)", "length_ang": 1.633, "bond_order": 0.72, "charge": -1.0, "hydrogen_bonds_accepted": 0, "angle_from_the_leaving_atom": 117}, {"atoms": "Si3–O6", "group": "O(Si)", "length_ang": 1.629, "bond_order": 0.73, "charge": -1.0, "hydrogen_bonds_accepted": 0, "angle_from_the_leaving_atom": 119}, {"atoms": "Si3–F9", "group": "F", "length_ang": 2.118, "bond_order": 0.24, "charge": -0.61, "hydrogen_bonds_accepted": 1, "angle_from_the_leaving_atom": 82}], "other_changing_bonds": [{"atoms": "F9–H28", "length_ang": 1.362, "bond_order": 0.24}, {"atoms": "O15–H28", "length_ang": 1.059, "bond_order": 0.59}], "other_imaginary_modes_counted_as_real_per_cm": ["23i"]}, {"point": "intermediate 1", "what": "an adduct", "molecules": "Si₄H₁₀O₄F⁻ + H₄PO₄⁺ + 3 H₂O", "free_energy_at_25_C_kJ_per_mol": {"ωB97M-V": 41.9, "PBE0-D3(BJ)": 42.7, "r²SCAN-D4": 31.8, "LC-ωPBE-D3(BJ)": 41.4, "ωB97M-V in C-PCM": 43.3}, "energy_without_thermal_terms_by_ωB97M-V_kJ_per_mol": -33.8, "centre": "Si3", "centre's_charge": 1.9, "centre's_neighbours": [{"atoms": "Si3–O8", "group": "OH, which leaves", "length_ang": 1.703, "bond_order": 0.64, "charge": -0.83, "hydrogen_bonds_accepted": 2}, {"atoms": "Si3–O2", "group": "O(Si)", "length_ang": 1.675, "bond_order": 0.66, "charge": -1.0, "hydrogen_bonds_accepted": 1, "angle_from_the_leaving_atom": 116}, {"atoms": "Si3–O4", "group": "O(Si)", "length_ang": 1.766, "bond_order": 0.52, "charge": -0.97, "hydrogen_bonds_accepted": 1, "angle_from_the_leaving_atom": 89}, {"atoms": "Si3–O6", "group": "O(Si)", "length_ang": 1.658, "bond_order": 0.69, "charge": -1.0, "hydrogen_bonds_accepted": 0, "angle_from_the_leaving_atom": 125}, {"atoms": "Si3–F9", "group": "F", "length_ang": 1.738, "bond_order": 0.48, "charge": -0.62, "hydrogen_bonds_accepted": 0, "angle_from_the_leaving_atom": 88}]}, {"point": "saddle 2", "what": "Between the two ends of its descents, H29 moves from O10 to O4.", "unstable_mode_per_cm": "515i", "that_mode_mostly_changes": ["O4–H29", "O10–H29"], "free_energy_at_25_C_kJ_per_mol": {"ωB97M-V": 39.5, "PBE0-D3(BJ)": 39.8, "r²SCAN-D4": 29.3, "LC-ωPBE-D3(BJ)": 38.3, "ωB97M-V in C-PCM": 40.4}, "energy_without_thermal_terms_by_ωB97M-V_kJ_per_mol": -31.2, "note": "By ωB97M-V, with the thermal terms, it lies under a neighbouring minimum, and so is no barrier from that side.", "centre": "Si3", "centre's_charge": 1.9, "centre's_neighbours": [{"atoms": "Si3–O8", "group": "OH, which leaves", "length_ang": 1.695, "bond_order": 0.65, "charge": -0.83, "hydrogen_bonds_accepted": 2}, {"atoms": "Si3–O2", "group": "O(Si)", "length_ang": 1.669, "bond_order": 0.67, "charge": -1.0, "hydrogen_bonds_accepted": 1, "angle_from_the_leaving_atom": 116}, {"atoms": "Si3–O4", "group": "O(Si)", "length_ang": 1.8, "bond_order": 0.48, "charge": -0.92, "hydrogen_bonds_accepted": 1, "angle_from_the_leaving_atom": 88}, {"atoms": "Si3–O6", "group": "O(Si)", "length_ang": 1.654, "bond_order": 0.69, "charge": -1.0, "hydrogen_bonds_accepted": 0, "angle_from_the_leaving_atom": 125}, {"atoms": "Si3–F9", "group": "F", "length_ang": 1.723, "bond_order": 0.49, "charge": -0.62, "hydrogen_bonds_accepted": 0, "angle_from_the_leaving_atom": 90}], "other_changing_bonds": [{"atoms": "O4–H29", "length_ang": 1.241, "bond_order": 0.37}, {"atoms": "O10–H29", "length_ang": 1.165, "bond_order": 0.46}]}, {"point": "intermediate 2", "what": "an adduct", "molecules": "Si₄H₁₁O₄F + H₃PO₄ + 3 H₂O", "free_energy_at_25_C_kJ_per_mol": {"ωB97M-V": 43.1, "PBE0-D3(BJ)": 43.9, "r²SCAN-D4": 39.2, "LC-ωPBE-D3(BJ)": 42.0, "ωB97M-V in C-PCM": 44.3}, "energy_without_thermal_terms_by_ωB97M-V_kJ_per_mol": -34.8, "centre": "Si3", "centre's_charge": 1.92, "centre's_neighbours": [{"atoms": "Si3–O8", "group": "OH, which leaves", "length_ang": 1.659, "bond_order": 0.72, "charge": -0.86, "hydrogen_bonds_accepted": 1}, {"atoms": "Si3–O2", "group": "O(Si)", "length_ang": 1.668, "bond_order": 0.65, "charge": -1.0, "hydrogen_bonds_accepted": 1, "angle_from_the_leaving_atom": 116}, {"atoms": "Si3–O4", "group": "OH(Si)", "length_ang": 1.901, "bond_order": 0.38, "charge": -0.83, "hydrogen_bonds_accepted": 0, "angle_from_the_leaving_atom": 87}, {"atoms": "Si3–O6", "group": "O(Si)", "length_ang": 1.647, "bond_order": 0.69, "charge": -1.0, "hydrogen_bonds_accepted": 0, "angle_from_the_leaving_atom": 122}, {"atoms": "Si3–F9", "group": "F", "length_ang": 1.694, "bond_order": 0.52, "charge": -0.62, "hydrogen_bonds_accepted": 0, "angle_from_the_leaving_atom": 94}]}, {"point": "saddle 3", "what": "Between the two ends of its descents, H29 moves from O6 to O10 and H30 moves from O12 to O8.", "unstable_mode_per_cm": "226i", "that_mode_mostly_changes": ["O6–H29", "O10–H29"], "free_energy_at_25_C_kJ_per_mol": {"ωB97M-V": 37.5, "PBE0-D3(BJ)": 36.9, "r²SCAN-D4": 27.6, "LC-ωPBE-D3(BJ)": 36.6, "ωB97M-V in C-PCM": 41.0}, "energy_without_thermal_terms_by_ωB97M-V_kJ_per_mol": -25.3, "note": "By ωB97M-V, with the thermal terms, it lies under a neighbouring minimum, and so is no barrier from that side.", "centre": "Si3", "centre's_charge": 1.9, "centre's_neighbours": [{"atoms": "Si3–O8", "group": "OH, which leaves", "length_ang": 1.683, "bond_order": 0.66, "charge": -0.84, "hydrogen_bonds_accepted": 1}, {"atoms": "Si3–O2", "group": "O(Si)", "length_ang": 1.659, "bond_order": 0.68, "charge": -1.02, "hydrogen_bonds_accepted": 0, "angle_from_the_leaving_atom": 119}, {"atoms": "Si3–O4", "group": "O(Si)", "length_ang": 1.66, "bond_order": 0.67, "charge": -1.01, "hydrogen_bonds_accepted": 0, "angle_from_the_leaving_atom": 121}, {"atoms": "Si3–O6", "group": "O(Si)", "length_ang": 1.805, "bond_order": 0.47, "charge": -0.94, "hydrogen_bonds_accepted": 1, "angle_from_the_leaving_atom": 88}, {"atoms": "Si3–F9", "group": "F", "length_ang": 1.726, "bond_order": 0.49, "charge": -0.63, "hydrogen_bonds_accepted": 0, "angle_from_the_leaving_atom": 90}], "other_changing_bonds": [{"atoms": "O6–H29", "length_ang": 1.308, "bond_order": 0.31}, {"atoms": "O8–H30", "length_ang": 1.412, "bond_order": 0.24}, {"atoms": "O10–H29", "length_ang": 1.119, "bond_order": 0.51}, {"atoms": "O12–H30", "length_ang": 1.065, "bond_order": 0.58}], "other_imaginary_modes_counted_as_real_per_cm": ["38i"]}, {"point": "intermediate 3", "what": "an adduct", "molecules": "Si₄H₁₁O₄F + H₃PO₄ + 3 H₂O", "free_energy_at_25_C_kJ_per_mol": {"ωB97M-V": 34.3, "PBE0-D3(BJ)": 41.0, "r²SCAN-D4": 33.0, "LC-ωPBE-D3(BJ)": 36.6, "ωB97M-V in C-PCM": 39.6}, "energy_without_thermal_terms_by_ωB97M-V_kJ_per_mol": -37.9, "centre": "Si3", "centre's_charge": 1.92, "centre's_neighbours": [{"atoms": "Si3–O8", "group": "OH₂, which leaves", "length_ang": 1.993, "bond_order": 0.33, "charge": -0.68, "hydrogen_bonds_accepted": 1}, {"atoms": "Si3–O2", "group": "O(Si)", "length_ang": 1.64, "bond_order": 0.72, "charge": -1.01, "hydrogen_bonds_accepted": 0, "angle_from_the_leaving_atom": 84}, {"atoms": "Si3–O4", "group": "O(Si)", "length_ang": 1.633, "bond_order": 0.72, "charge": -1.01, "hydrogen_bonds_accepted": 0, "angle_from_the_leaving_atom": 83}, {"atoms": "Si3–O6", "group": "O(Si)", "length_ang": 1.655, "bond_order": 0.67, "charge": -1.0, "hydrogen_bonds_accepted": 1, "angle_from_the_leaving_atom": 88}, {"atoms": "Si3–F9", "group": "F", "length_ang": 1.688, "bond_order": 0.53, "charge": -0.61, "hydrogen_bonds_accepted": 0, "angle_from_the_leaving_atom": 177}]}, {"point": "saddle 4", "what": "Between the two ends of its descents, Si3–O8 breaks.", "unstable_mode_per_cm": "105i", "that_mode_mostly_changes": ["Si3–O8"], "free_energy_at_25_C_kJ_per_mol": {"ωB97M-V": 37.5, "PBE0-D3(BJ)": 45.3, "r²SCAN-D4": 37.8, "LC-ωPBE-D3(BJ)": 42.1, "ωB97M-V in C-PCM": 41.5}, "energy_without_thermal_terms_by_ωB97M-V_kJ_per_mol": -34.5, "centre": "Si3", "centre's_charge": 1.94, "centre's_neighbours": [{"atoms": "Si3–O8", "group": "OH₂, which leaves", "length_ang": 2.241, "bond_order": 0.22, "charge": -0.7, "hydrogen_bonds_accepted": 1}, {"atoms": "Si3–O2", "group": "O(Si)", "length_ang": 1.625, "bond_order": 0.73, "charge": -1.01, "hydrogen_bonds_accepted": 0, "angle_from_the_leaving_atom": 81}, {"atoms": "Si3–O4", "group": "O(Si)", "length_ang": 1.618, "bond_order": 0.74, "charge": -1.0, "hydrogen_bonds_accepted": 0, "angle_from_the_leaving_atom": 80}, {"atoms": "Si3–O6", "group": "O(Si)", "length_ang": 1.638, "bond_order": 0.7, "charge": -1.0, "hydrogen_bonds_accepted": 1, "angle_from_the_leaving_atom": 85}, {"atoms": "Si3–F9", "group": "F", "length_ang": 1.659, "bond_order": 0.56, "charge": -0.6, "hydrogen_bonds_accepted": 0, "angle_from_the_leaving_atom": 177}]}, {"point": "the products' complex", "molecules": "Si₄H₉O₃F + H₃PO₄ + 4 H₂O", "free_energy_at_25_C_kJ_per_mol": {"ωB97M-V": 21.9, "PBE0-D3(BJ)": 25.1, "r²SCAN-D4": 21.3, "LC-ωPBE-D3(BJ)": 24.1, "ωB97M-V in C-PCM": 22.7}, "energy_without_thermal_terms_by_ωB97M-V_kJ_per_mol": -49.4, "centre": "Si3", "centre's_charge": 2.0, "centre's_neighbours": [{"atoms": "Si3–O8", "group": "OH₂, which leaves", "length_ang": 3.304, "bond_order": 0, "charge": -0.71, "hydrogen_bonds_accepted": 1}, {"atoms": "Si3–O2", "group": "O(Si)", "length_ang": 1.591, "bond_order": 0.77, "charge": -1.01, "hydrogen_bonds_accepted": 0}, {"atoms": "Si3–O4", "group": "O(Si)", "length_ang": 1.601, "bond_order": 0.76, "charge": -1.01, "hydrogen_bonds_accepted": 0}, {"atoms": "Si3–O6", "group": "O(Si)", "length_ang": 1.63, "bond_order": 0.71, "charge": -1.0, "hydrogen_bonds_accepted": 1}, {"atoms": "Si3–F9", "group": "F", "length_ang": 1.607, "bond_order": 0.63, "charge": -0.58, "hydrogen_bonds_accepted": 0}]}], "barrier": {"at_25_C_kJ_per_mol": {"ωB97M-V": 54.5, "PBE0-D3(BJ)": 58.7, "r²SCAN-D4": 47.3, "LC-ωPBE-D3(BJ)": 55.6, "ωB97M-V in C-PCM": 64.4}, "range_over_the_methods_kJ_per_mol": 17.1, "that_range_as_percent_of_ωB97M-V's_barrier": 31, "by_ωB97M-V_it_runs": "from the separate reactants to saddle 1", "its_parts_by_ωB97M-V_kJ_per_mol": {"energy_in_a_vacuum": -41.9, "the_continuum": 25.1, "zero_point_energy": 9.5, "thermal_enthalpy": -3.0, "minus_T_times_entropy": 64.8}, "the_same_rise_by_the_structures'_B3LYP-D4_kJ_per_mol": 58.0}, "rates": [{"celsius": 25, "barrier_by_ωB97M-V_kJ_per_mol": 54.5, "log10_of_the_rate_per_second_with_1_mol_per_L_of_etchant_with_its_parts_together": {"ωB97M-V": 3.2, "PBE0-D3(BJ)": 2.5, "r²SCAN-D4": 4.5, "LC-ωPBE-D3(BJ)": 3.0, "ωB97M-V in C-PCM": 1.5}}, {"celsius": 80, "barrier_by_ωB97M-V_kJ_per_mol": 66.5, "log10_of_the_rate_per_second_with_1_mol_per_L_of_etchant_with_its_parts_together": {"ωB97M-V": 3.0, "PBE0-D3(BJ)": 2.4, "r²SCAN-D4": 4.1, "LC-ωPBE-D3(BJ)": 2.9, "ωB97M-V in C-PCM": 1.6}}, {"celsius": 160, "barrier_by_ωB97M-V_kJ_per_mol": 84.0, "log10_of_the_rate_per_second_with_1_mol_per_L_of_etchant_with_its_parts_together": {"ωB97M-V": 2.8, "PBE0-D3(BJ)": 2.3, "r²SCAN-D4": 3.7, "LC-ωPBE-D3(BJ)": 2.7, "ωB97M-V in C-PCM": 1.6}}], "net_reaction": {"about": "That bond's reaction with the neutral reagent, between separate molecules in the continuum with no explicit water, each at 1 mol/L but for water, which is pure. Against eight measured equilibria, ωB97M-V's net reactions are 28 kJ/mol (109%) too favourable for the four in which HF replaces a borate's OH, and 6 (47%) off on average for the rest. Against the NBS tables (Wagman et al., J. Phys. Chem. Ref. Data 11, Suppl. 2, 1982), ωB97M-V in SMD hydrates a lone HF 14 kJ/mol (43%) too weakly, and a water 4 kJ/mol (16%) too strongly, which by itself makes the side with HF too high.", "smiles": "F + O[Si](O[SiH3])(O[SiH3])O[SiH3] >> F[Si](O[SiH3])(O[SiH3])O[SiH3] + O", "free_energy_at_25_C_kJ_per_mol": {"ωB97M-V": -32.2, "PBE0-D3(BJ)": -30.5, "r²SCAN-D4": -34.5, "LC-ωPBE-D3(BJ)": -30.3, "CCSD(T)": -33.7, "ωB97M-V in C-PCM": -30.3}, "energy_without_thermal_terms_by_ωB97M-V_kJ_per_mol": -39.8}, "other_saddles_or_held_points": {"about": "These are the structures' own B3LYP-D4 energies, with no thermal terms, above the reactants' complex. None is on the paths above.", "list": [{"between": ["intermediate 3", "intermediate 1"], "is_a_saddle": true, "energy_kJ_per_mol": 47.9, "changing_bonds_ang": ["O–H 1.28", "O–H 1.14"]}, {"between": ["the reactants' complex", "intermediate 3"], "is_a_saddle": true, "energy_kJ_per_mol": 56.8, "changing_bonds_ang": ["Si–F 2.13", "O–H 1.53", "F–H 1.35", "O–H 1.40", "O–H 1.03", "O–H 1.06", "O–H 1.07"]}]}, "starts_in_the_search": 9421, "series": ["Si–OH, with OH or OSiH₃ on the centre, in which what changes is the number of OSiH₃ groups on the centre", "Si(OSiH₃)₃–OH with each etchant"], "structures_ang": {"the separate cluster": ["O -2.136 1.673 -0.412", "Si -0.853 0.694 -0.181", "O -0.679 -0.334 -1.424", "Si -0.400 -1.881 -1.924", "O -1.164 -0.119 1.180", "Si -0.639 -0.753 2.608", "O 0.509 1.562 -0.025", "Si 2.131 1.660 -0.311", "H -2.162 2.243 -1.194", "H -0.120 -2.741 -0.749", "H 0.766 -1.879 -2.837", "H -1.598 -2.378 -2.639", "H -0.802 -2.225 2.562", "H 0.788 -0.408 2.813", "H -1.459 -0.191 3.706", "H 2.403 2.894 -1.083", "H 2.575 0.473 -1.080", "H 2.839 1.712 0.989"], "the reactants' complex": ["Si 1.599 -1.587 -2.539", "O 1.185 -0.368 -1.480", "Si 1.606 0.164 0.008", "O 3.214 0.173 0.152", "Si 4.645 0.995 0.131", "O 1.021 1.648 0.210", "Si 0.082 2.830 0.870", "O 0.947 -0.908 1.050", "F 0.712 -0.448 3.605", "O -2.259 0.369 0.281", "P -2.583 -1.122 0.661", "O -3.702 -1.675 -0.280", "O -1.320 -1.988 0.290", "O -2.995 -1.193 2.088", "O -1.580 0.112 3.907", "O -3.089 -1.390 -2.773", "O -1.350 0.678 -2.155", "H 1.783 -2.849 -1.786", "H 2.851 -1.222 -3.237", "H 0.484 -1.710 -3.501", "H 5.262 0.855 -1.208", "H 5.529 0.402 1.160", "H 4.401 2.426 0.428", "H 0.954 3.994 1.151", "H -0.532 2.349 2.127", "H -0.966 3.215 -0.101", "H 0.924 -0.733 2.027", "H -0.309 -0.191 3.741", "H -1.940 0.531 -0.663", "H -3.488 -1.616 -1.280", "H -0.442 -1.623 0.617", "H -1.700 1.058 3.721", "H -2.132 -0.371 3.224", "H -2.423 -0.666 -2.710", "H -2.607 -2.152 -3.130", "H -1.379 1.566 -2.544", "H -0.403 0.447 -2.060"], "saddle 1": ["Si 2.447 -0.555 -2.890", "O 1.346 -0.094 -1.755", "Si 1.486 0.401 -0.147", "O 3.063 0.823 -0.134", "Si 4.185 1.418 0.922", "O 0.359 1.576 -0.210", "Si -0.283 2.818 0.655", "O 1.085 -1.086 0.499", "F 1.572 0.923 1.904", "O -2.504 0.190 -0.157", "P -2.425 -1.025 0.822", "O -3.768 -1.820 0.752", "O -1.343 -2.021 0.264", "O -2.193 -0.581 2.228", "O -0.127 0.151 3.447", "O -4.559 -2.384 -1.652", "O -1.328 0.034 -2.418", "H 3.361 -1.593 -2.353", "H 3.249 0.602 -3.356", "H 1.686 -1.113 -4.033", "H 3.784 2.741 1.452", "H 5.433 1.575 0.138", "H 4.439 0.472 2.034", "H -1.014 2.348 1.851", "H -1.234 3.514 -0.246", "H 0.777 3.771 1.062", "H 1.237 -1.173 1.452", "H 0.624 0.500 2.786", "H -2.045 0.099 -1.074", "H -4.098 -2.050 -0.183", "H -0.390 -1.691 0.306", "H 0.224 -0.621 3.925", "H -0.964 -0.163 2.905", "H -4.829 -3.312 -1.753", "H -5.339 -1.867 -1.914", "H -0.358 -0.025 -2.243", "H -1.555 -0.785 -2.886"], "intermediate 1": ["Si 3.123 1.729 -0.284", "O 1.909 0.682 0.158", "Si 0.454 0.985 0.932", "O 0.052 -0.734 0.980", "Si 0.366 -1.755 2.254", "O 0.418 1.039 2.589", "Si 0.742 2.154 3.758", "O -0.893 1.230 -0.081", "F 0.752 2.696 0.872", "O -1.064 -1.874 -0.927", "P -0.702 -1.441 -2.362", "O -0.546 0.110 -2.398", "O -1.796 -1.900 -3.334", "O 0.611 -2.090 -2.851", "O -3.533 0.179 -0.298", "O -3.999 -0.901 -2.737", "O 2.369 -1.800 -1.053", "H 2.662 2.690 -1.312", "H 4.188 0.876 -0.864", "H 3.662 2.452 0.890", "H 0.202 -3.126 1.712", "H 1.752 -1.591 2.747", "H -0.594 -1.571 3.366", "H -0.230 3.273 3.713", "H 2.118 2.687 3.623", "H 0.616 1.455 5.059", "H -1.051 2.169 -0.267", "H -4.250 -0.182 -3.338", "H -0.589 -1.378 -0.123", "H -0.729 0.597 -1.528", "H -3.671 -0.515 0.364", "H -2.606 0.472 -0.164", "H 1.392 -1.984 -2.165", "H -3.844 -0.472 -1.848", "H -2.757 -1.481 -3.130", "H 2.180 -0.951 -0.584", "H 3.283 -1.728 -1.369"], "saddle 2": ["Si 3.134 1.753 -0.317", "O 1.901 0.728 0.128", "Si 0.455 1.059 0.894", "O 0.031 -0.689 0.939", "Si 0.261 -1.680 2.273", "O 0.409 1.059 2.548", "Si 0.719 2.125 3.768", "O -0.885 1.294 -0.116", "F 0.763 2.755 0.863", "O -0.935 -1.807 -0.960", "P -0.640 -1.386 -2.393", "O -0.535 0.176 -2.470", "O -1.730 -1.872 -3.369", "O 0.681 -1.993 -2.932", "O -3.486 0.176 -0.296", "O -3.952 -0.850 -2.771", "O 2.413 -1.773 -1.069", "H 2.684 2.721 -1.343", "H 4.184 0.882 -0.897", "H 3.682 2.467 0.858", "H 0.073 -3.054 1.750", "H 1.634 -1.537 2.802", "H -0.743 -1.425 3.327", "H -0.253 3.244 3.751", "H 2.097 2.661 3.664", "H 0.579 1.371 5.036", "H -1.054 2.231 -0.305", "H -4.661 -1.506 -2.680", "H -0.458 -1.248 -0.055", "H -0.717 0.659 -1.606", "H -3.583 -0.531 0.362", "H -2.567 0.498 -0.181", "H 1.449 -1.922 -2.240", "H -3.810 -0.478 -1.856", "H -2.684 -1.483 -3.160", "H 2.206 -0.933 -0.595", "H 3.337 -1.692 -1.350"], "intermediate 2": ["Si -1.414 2.607 -0.091", "O -0.265 1.399 -0.117", "Si 1.124 1.188 0.780", "O 0.649 -0.644 0.967", "Si 0.476 -1.452 2.449", "O 1.054 1.203 2.425", "Si 1.324 2.267 3.662", "O 2.461 0.659 -0.047", "F 1.565 2.821 0.681", "O -0.329 -1.865 -1.026", "P -0.122 -1.422 -2.448", "O -0.205 0.156 -2.534", "O -1.157 -1.978 -3.462", "O 1.238 -1.876 -3.049", "O -2.944 -1.410 -0.149", "O -3.566 -1.476 -2.799", "O 3.152 -1.597 -1.397", "H -1.564 3.107 1.293", "H -2.676 1.996 -0.562", "H -1.019 3.710 -0.996", "H -0.636 -0.887 3.236", "H 0.149 -2.838 2.045", "H 1.753 -1.423 3.184", "H 0.401 3.420 3.564", "H 2.727 2.743 3.636", "H 1.070 1.525 4.917", "H 3.036 1.368 -0.374", "H -3.858 -0.607 -3.117", "H 0.287 -1.135 0.139", "H -0.231 0.614 -1.652", "H -1.991 -1.549 -0.344", "H -2.991 -0.533 0.261", "H 2.037 -1.784 -2.396", "H -3.468 -1.382 -1.814", "H -2.147 -1.763 -3.241", "H 2.898 -0.816 -0.843", "H 3.183 -2.349 -0.785"], "saddle 3": ["Si 3.171 -0.986 1.103", "O 1.665 -0.340 1.235", "Si 0.892 0.999 0.635", "O 0.710 2.359 1.571", "Si 1.533 3.766 1.800", "O -0.668 0.388 1.305", "Si -1.754 1.227 2.241", "O 0.210 0.921 -0.901", "F 2.358 1.609 -0.041", "O -1.162 -1.838 0.477", "P -1.702 -1.904 -0.957", "O -1.711 -0.487 -1.578", "O -3.127 -2.501 -1.017", "O -0.878 -2.901 -1.816", "O 1.489 -2.159 -2.579", "O -4.858 -1.433 0.526", "O 1.728 0.611 -3.084", "H 3.179 -2.236 1.900", "H 4.214 -0.073 1.628", "H 3.481 -1.321 -0.311", "H 1.627 4.545 0.541", "H 0.768 4.551 2.799", "H 2.896 3.511 2.325", "H -2.924 0.321 2.380", "H -2.198 2.477 1.585", "H -1.218 1.517 3.590", "H 0.827 0.953 -1.681", "H -3.828 -2.061 -0.402", "H -0.953 -0.825 0.904", "H -0.909 0.149 -1.286", "H 1.787 -2.726 -3.310", "H 2.153 -2.282 -1.879", "H 0.061 -2.611 -2.088", "H -5.370 -0.747 0.068", "H -4.403 -0.965 1.247", "H 1.251 0.858 -3.891", "H 1.662 -0.368 -3.038"], "intermediate 3": ["Si 2.284 -3.904 1.270", "O 1.522 -2.642 0.523", "Si 1.078 -1.117 0.933", "O -0.442 -0.687 1.343", "Si -1.317 -0.374 2.704", "O 2.103 0.118 0.529", "Si 3.538 0.302 -0.275", "O 0.349 -1.048 -0.920", "F 1.628 -1.242 2.524", "O -0.463 1.308 -1.515", "P -1.672 1.903 -0.866", "O -2.909 0.941 -0.850", "O -2.188 3.205 -1.571", "O -1.433 2.354 0.611", "O -2.949 2.983 -4.051", "O 1.002 2.560 1.392", "O -2.436 -1.607 -0.858", "H 3.642 -3.507 1.710", "H 1.498 -4.371 2.437", "H 2.385 -4.994 0.273", "H -0.764 0.794 3.428", "H -2.708 -0.096 2.287", "H -1.304 -1.556 3.601", "H 3.831 1.751 -0.315", "H 4.614 -0.421 0.442", "H 3.413 -0.236 -1.651", "H 0.911 -1.422 -1.618", "H -3.669 2.339 -4.143", "H 0.062 -0.113 -1.206", "H -2.719 -0.061 -0.845", "H -2.478 3.095 -2.537", "H 1.444 1.722 1.140", "H -2.238 2.642 -4.618", "H -0.459 2.444 0.914", "H 1.041 2.587 2.362", "H -1.457 -1.641 -0.896", "H -2.740 -2.010 -1.686"], "saddle 4": ["Si 2.278 -3.957 1.306", "O 1.565 -2.610 0.663", "Si 1.166 -1.101 1.114", "O -0.370 -0.686 1.410", "Si -1.380 -0.363 2.675", "O 2.134 0.111 0.587", "Si 3.499 0.294 -0.341", "O 0.356 -1.083 -0.975", "F 1.708 -1.171 2.681", "O -0.424 1.364 -1.540", "P -1.650 1.904 -0.882", "O -2.866 0.913 -0.898", "O -2.207 3.213 -1.546", "O -1.431 2.317 0.611", "O -2.997 3.039 -4.025", "O 1.005 2.587 1.395", "O -2.344 -1.622 -0.849", "H 3.658 -3.642 1.744", "H 1.487 -4.451 2.458", "H 2.309 -4.981 0.239", "H -0.930 0.847 3.399", "H -2.738 -0.160 2.131", "H -1.389 -1.516 3.608", "H 3.798 1.740 -0.380", "H 4.619 -0.453 0.276", "H 3.249 -0.222 -1.707", "H 0.929 -1.456 -1.662", "H -3.729 2.408 -4.116", "H 0.119 -0.152 -1.261", "H -2.657 -0.086 -0.870", "H -2.502 3.123 -2.510", "H 1.464 1.752 1.168", "H -2.299 2.691 -4.604", "H -0.462 2.433 0.914", "H 1.048 2.645 2.363", "H -1.360 -1.623 -0.910", "H -2.654 -2.047 -1.664"], "the products' complex": ["Si -1.708 3.203 0.383", "O -1.855 1.825 1.272", "Si -2.225 0.434 1.949", "O -3.282 -0.461 1.146", "Si -3.918 -1.181 -0.198", "O -0.863 -0.398 2.284", "Si -0.435 -2.007 2.496", "O -0.952 -0.274 -1.017", "F -2.912 0.762 3.365", "O 1.403 1.208 2.109", "P 1.971 0.829 0.678", "O 0.965 1.313 -0.418", "O 1.965 -0.738 0.674", "O 3.297 1.471 0.505", "O 4.436 0.940 -1.943", "O 2.692 -0.661 -3.307", "O 1.203 -1.903 -1.487", "H -1.667 2.859 -1.055", "H -0.469 3.900 0.790", "H -2.883 4.062 0.659", "H -3.923 -0.229 -1.331", "H -3.141 -2.394 -0.531", "H -5.309 -1.559 0.141", "H -1.492 -2.654 3.308", "H -0.337 -2.670 1.181", "H 0.853 -2.021 3.213", "H -1.386 0.026 -1.830", "H 2.165 -0.066 -3.863", "H 0.575 0.721 2.329", "H 0.163 0.710 -0.631", "H 1.693 -1.222 -0.184", "H -0.377 -1.026 -1.288", "H 5.274 0.482 -1.780", "H 3.321 -0.069 -2.819", "H 4.074 1.141 -1.046", "H 1.333 -2.862 -1.537", "H 1.750 -1.494 -2.219"]}, "run_times": ["search by a learned potential (OrbMol-v2) plus a model of solvation (37 atoms): 736 s on 32 vCPUs (Intel Xeon).", "convergence of saddles, with the descents to their ends, by B3LYP-D4 in C-PCM water, in PySCF, 6 runs (37 atoms): 1,218 to 1,936 s each on 16 vCPUs (AMD EPYC, Intel Xeon).", "relaxation of the lowest candidates by B3LYP-D4 in C-PCM water, in PySCF, 6 runs (37 atoms): 365 to 1,424 s each on 16 vCPUs (AMD EPYC, Intel Xeon).", "vibrations by B3LYP-D4 in C-PCM water, in PySCF, 20 runs (37 atoms): 844 to 1,986 s each on 32 vCPUs (AMD EPYC, Intel Xeon).", "def2-TZVPD single points in PySCF, in four functionals in SMD water, and in ωB97M-V also in C-PCM and a vacuum, 11 runs (37 atoms): 807 to 1,123 s each on 16 vCPUs (AMD EPYC, Intel Xeon).", "search by a learned potential (OrbMol-v2) plus a model of solvation, 4 runs (17 to 19 atoms): 192 to 689 s each on 16 vCPUs (AMD EPYC, Intel Xeon).", "relaxation of the lowest candidates by B3LYP-D4 in C-PCM water, in PySCF, 4 runs (17 to 19 atoms): 194 to 395 s each on 8 vCPUs (AMD EPYC, Intel Xeon).", "vibrations by B3LYP-D4 in C-PCM water, in PySCF, 4 runs (17 to 19 atoms): 227 to 315 s each on 16 vCPUs (AMD EPYC, Intel Xeon).", "def2-TZVPD single points in PySCF, in four functionals in SMD water, and in ωB97M-V also in C-PCM and a vacuum, 6 runs (2 to 19 atoms): 11 to 429 s each on 4 vCPUs (AMD EPYC).", "search by a learned potential (OrbMol-v2) plus a model of solvation, 2 runs (2 to 3 atoms): 10 to 11 s each on 4 vCPUs (AMD EPYC).", "relaxation of the lowest candidates by B3LYP-D4 in C-PCM water, in PySCF, 2 runs (2 to 3 atoms): 12 to 17 s each on 4 vCPUs (AMD EPYC).", "vibrations by B3LYP-D4 in C-PCM water, in PySCF, 2 runs (2 to 3 atoms): 7 s each on 4 vCPUs (AMD EPYC)."]}